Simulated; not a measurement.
{"property": "migration barrier of a dopant or an impurity", "host": "LiTaO3", "host_structure": "rhombohedral", "guest": "F", "defect": "interstitial F", "charge": -1, "unpaired_electrons": 0, "choice_of_charge": "A rough first look in r²SCAN tried the charges +1 and −1. This one was taken as the lowest of those over part of the gap. It needn't be the stable one at a given Fermi level.", "definition": "The highest point of the lowest path that was found on which the guest can travel without end in at least one direction, counted from the defect's lowest form (a form is a relaxed local minimum), at a fixed charge and spin. As for diffusion in equilibrium, the path needn't pass through that form, though a guest that starts there has to get out of it first. The guest may take a host atom's site while that atom stays beside it (within 3.3 Å for the lowest form, unless the path has a lower one, and about 4.7 Å on the way, or 0.3 Å more in the larger cell). It leaves out the energy to form the defect, and any trapping at others.", "method": "Plane-wave PAW DFT in our DFT code, on the host's r²SCAN lattice, with the supercell fixed and all atoms free. Forms were relaxed from many starts and joined by climbing-image elastic bands, in r²SCAN at 420 eV, in 80 sites with one mean-value k-point. The search then went on from its low forms and hops in 250 sites with the Γ point. In all it took 134 relaxations and 121 bands in r²SCAN. r²SCAN's barrier is from single points on the deciding structures, at 520 eV with one mean-value k-point. HSE06's adds to each of those the change from r²SCAN to HSE06 in the 80-site cell, where both relaxed the forms and the bands. HSE06 had no search of its own. The barrier has no spin polarisation. Single points at 420 eV, with the searches' k-points, then tested the lowest form and the highest saddle against r²SCAN's triplet and, if that lay under 2.5 eV above, against a start with opposite spins. Warnings about magnetism can come from those. A charged cell has a uniform background, and no correction, which would nearly cancel in a barrier. There is no zero-point, thermal, spin–orbit or added dispersion term.", "known_errors": "Against measured barriers of interstitials, r²SCAN missed 13 in covalent semiconductors, mostly silicon, by 0.11 eV on average (at worst 0.75 too low); 5 of H, Li and He in TiO₂, SnO₂ and In₂O₃ by 0.42 eV on average (at worst 1.15 too low); and 10 loosely measured ones, most in nitrides, by 0.43 eV on average (at worst 1.15 too low). HSE06 did about as well. None was of a halogen or in HfO₂, ZrO₂ or Al₂O₃, and a measured barrier can include trapping or be along a harder direction. The search can miss a lower form or path. A second one, with other random starts and twice the effort, moved 3 of 97 barriers by over 0.1 eV. VASP, on the same structures, came within 0.02 eV of 18 r²SCAN barriers of closed-shell defects in hosts with a gap, on average, and 0.11 at worst.", "migration_barrier_eV": {"r2SCAN": 0.58, "HSE06": 0.54}, "r2SCAN_barrier_is_for_travel": "in all three dimensions", "directions": {"about": "These are r²SCAN's as relaxed, and those by extent count from form A. Directions and planes are in the conventional cell, and stand for their equivalents, which together may span more dimensions than one path does. All but the lowest had a lighter search, and so are upper bounds.", "r2SCAN_barriers_by_extent_of_travel_eV": {"in all three dimensions": 0.59}}, "path": {"about": "Structures and energies here are r²SCAN's as relaxed, before the final single points, and energies count from form A. A letter stands for all of a form's copies by symmetry, and a hop may be taken either way. Up to five of the lowest forms are listed, with those on the path. Other atoms than those named may lie well off their sites.", "forms": {"A": {"r2SCAN_energy_eV": 0.0, "is": "F between the sites. Nearest to the guest are 1 Li at 1.79 Å and 1 Ta at 1.99 Å."}, "B": {"r2SCAN_energy_eV": 0.1, "is": "F between the sites. Nearest to the guest are 1 Li at 1.88 Å, 2 Ta at 2.12 to 2.26 Å and 2 O at 2.23 to 2.25 Å."}, "C": {"r2SCAN_energy_eV": 0.33, "is": "F 0.8 Å from a site of O, with a displaced O atom 2.2 Å from it. Nearest to the guest are 1 Li at 1.87 Å, 1 Ta at 2.12 Å, 1 O at 2.23 Å and 1 Li at 2.30 Å."}, "D": {"r2SCAN_energy_eV": 0.35, "is": "F 0.8 Å from a site of O, with a displaced O atom 2.2 Å from it. Nearest to the guest are 2 Ta at 2.10 to 2.12 Å, 3 O at 2.25 to 2.48 Å and 2 Li at 2.33 to 2.44 Å."}, "E": {"r2SCAN_energy_eV": 0.42, "is": "F 1.0 Å from a site of Li, with a displaced Li atom 1.8 Å from it. Nearest to the guest are 1 Li at 1.81 Å, 1 Ta at 2.12 Å and 1 O at 2.19 Å."}, "F": {"r2SCAN_energy_eV": 0.48, "is": "F 0.8 Å from a site of O, with a displaced O atom 2.2 Å from it. Nearest to the guest are 1 Li at 1.74 Å and 1 Ta at 2.13 Å."}}, "hops": [{"hop": 1, "between": ["F", "A"], "largest_moves": "F by 2.0 Å and O by 1.3 Å", "r2SCAN_energies_along_it_eV": [0.48, 0.53, 0.59, 0.45, 0.23, 0.05, 0.0], "is_the_highest": true}, {"hop": 2, "between": ["F", "A"], "largest_moves": "F by 1.9 Å and O by 1.2 Å", "r2SCAN_energies_along_it_eV": [0.48, 0.5, 0.46, 0.36, 0.18, 0.04, 0.0]}], "a_sequence_of_hops_that_repeats": [1, 2], "at_the_highest_saddle": "Nearest to the guest are 1 Li at 1.93 Å, 2 Ta at 2.09 to 2.26 Å and 3 O at 2.16 to 2.37 Å.", "in_HSE06": "Its value is from another path than this one, which comes close in r²SCAN."}, "r2SCAN_as_relaxed_by_sites_in_the_supercell_eV": {"80": 0.55, "250": 0.59, "80, for the larger cell's form and saddle": 0.56}, "structures": {"about": "The cells are the host's r²SCAN ones. The atoms are those within 4.5 Å of the guest, in Å from it, as r²SCAN relaxed them. The saddle needn't lie beside the lowest form.", "space_group": "R3c (161)", "conventional_cell_ang": [[5.137, 0.0, 0.0], [-2.568, 4.449, 0.0], [0.0, 0.0, 13.802]], "supercell_ang": [[0.0, 0.0, -13.802], [0.0, 14.829, 4.601], [12.842, 7.414, -4.601]], "lowest_form": ["F 0.00 0.00 0.00", "Li -0.01 0.00 -1.79", "Ta 0.00 0.00 1.99", "O 1.84 0.29 1.43", "O -0.68 -1.73 1.43", "O -1.17 1.45 1.43", "O 1.06 -1.85 -1.13", "O 1.07 1.85 -1.13", "O -2.13 0.01 -1.13", "Ta -0.01 -2.99 -0.07", "Ta 2.59 1.49 -0.07", "Ta -2.59 1.51 -0.07", "Li 2.61 -1.47 0.60", "Li -2.58 -1.52 0.60", "Li -0.03 3.00 0.60", "O 3.16 -0.07 -1.03", "O -1.65 -2.70 -1.03", "O -1.52 2.78 -1.03", "O 1.56 -0.17 -3.35", "O -0.93 -1.26 -3.35", "O -0.63 1.44 -3.35", "O 1.59 -3.13 1.23", "O -3.51 0.19 1.23", "O 1.92 2.95 1.23", "O 0.95 -1.21 3.49", "O -1.53 -0.22 3.49", "O 0.57 1.44 3.49", "Ta 2.57 -1.50 -2.42", "Ta -2.59 -1.47 -2.41", "Ta 0.01 2.99 -2.41", "Li -0.02 -2.90 2.93", "Li 2.53 1.44 2.93", "Li -2.51 1.47 2.93"], "highest_saddle": ["F 0.00 0.00 0.00", "Li 1.44 -1.27 0.06", "Ta -1.09 0.48 1.72", "O 0.55 1.53 1.43", "Ta 1.28 1.82 -0.40", "O -0.32 -1.47 -1.76", "O -1.89 -1.17 0.83", "O 1.94 0.33 -1.49", "Li -1.21 0.39 -2.12", "O -0.30 2.14 -1.48", "O 0.34 -2.75 0.76", "Ta -1.29 -2.54 -0.54", "O -2.21 1.73 0.80", "O -0.20 -0.85 2.98", "Ta 1.35 -1.06 -2.87", "O -3.15 0.36 -1.49", "O 3.01 1.70 0.71", "O 3.27 -1.13 0.81", "O 2.27 -2.34 -1.49", "Li -1.23 3.43 0.11", "Li -1.25 -2.50 2.40", "O 0.80 3.69 0.42", "O 0.34 0.25 -3.81", "Li 1.28 1.90 3.08", "O -0.80 1.76 3.34", "Li -3.79 -1.07 0.22", "O 2.41 0.24 3.14", "O -2.93 -2.37 -1.48", "O -2.76 0.19 3.01", "O 2.38 3.10 -1.48", "Ta -3.79 1.89 -0.54", "Ta 3.92 0.42 1.75", "Ta 1.37 -1.09 4.06", "Li 3.87 0.43 -2.12", "O -0.63 -4.15 -1.45", "O -2.18 -0.86 -3.80"]}, "warnings_in_any_run_including_those_set_aside": {"cutoff_below_recommended": "The cutoff of 420 eV is below the recommended 500 eV.", "changed_orbitals": "An atom's p, d or f electrons moved to other orbitals or atoms between two SCF runs.", "barrier_in_doubt": "The path is highest at an end point, so it has no barrier, to the accuracy of force_tolerance.", "neb_end_point": "The last end point has a residual force of 0.0852 eV/Å, so the barrier from this end point is underestimated.", "lost_moment": "An atom or the cell lost its initial magnetic moment."}, "run_times": ["a first look at one charge, with several r²SCAN relaxations side by side, in our DFT code (81 atoms): 177 s on 16 vCPUs (AMD EPYC).", "a stretch of the search, which is many r²SCAN relaxations and elastic bands, in our DFT code, 3 runs (81 to 251 atoms): 2,115 to 6,199 s each on 16 vCPUs (AMD EPYC).", "r²SCAN single point, in our DFT code, 2 runs (81 atoms): 13 to 16 s each on 16 vCPUs (AMD EPYC).", "r²SCAN single point, at the higher cutoff and on the finer mesh, in our DFT code, 7 runs (251 atoms): 51 to 59 s each on 16 vCPUs (AMD EPYC).", "relaxations in r²SCAN and then in HSE06, in our DFT code, 2 runs (81 atoms): 56 to 71 s each on 16 vCPUs (AMD EPYC).", "elastic bands in r²SCAN and then in HSE06, with their ends' relaxations, in our DFT code, 5 runs (81 atoms): 332 to 418 s each on 16 vCPUs (AMD EPYC).", "HSE06 single point, in our DFT code (81 atoms): 37 s on 16 vCPUs (AMD EPYC).", "r²SCAN single points that test a closed shell against spin-polarised states, in our DFT code, 3 runs (81 to 251 atoms): 42 to 146 s each on 16 vCPUs (AMD EPYC)."]}